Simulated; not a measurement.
{"material": "amorphous Ge₂₃Sb₁₈Se₄₁Te₁₈", "nominal_atomic_percent": {"Ge": 23.0, "Sb": 18.0, "Se": 41.0, "Te": 18.0}, "how_its_cells_were_made": "A learned potential (a NEP) cooled 6 melts of about 100 atoms (starting temperature 1200 K) at 0.7 K/ps, under 0.3 GPa, and another, PET-MAD, annealed them. VASP, in r²SCAN+rVV10 without spin, then relaxed each glass's atoms and volume at 0 K. The melts were cooled under a load, which was chosen to bring six trial glasses near their measured densities. So fast a quench leaves more disorder than a real glass has, and the composition may really crystallise or unmix.", "cell": "Number 5 of 6. One cell's values scatter about the glass's.", "atoms_in_the_cell": {"Ge": 23, "Sb": 18, "Se": 41, "Te": 18}, "structure": {"method": "A learned potential's quench, last relaxed in r²SCAN+rVV10 by our DFT code.", "cubic_cell_side_angstrom": 14.465, "positions_angstrom": {"Ge": [[11.55, 10.02, 3.84], [12.69, 12.69, 0.83], [12.74, 1.43, 3.72], [3.37, 0.45, 0.93], [8.05, 6.52, 3.83], [8.06, 9.73, 1.9], [8.46, 3.22, 11.57], [8.47, 9.69, 6.26], [10.34, 0.41, 12.08], [1.38, 13.8, 9.52], [6.26, 14.28, 2.98], [1.73, 6.22, 10.4], [13.33, 4.55, 5.8], [1.05, 1.38, 6.55], [0.99, 12.13, 13.98], [0.45, 10.06, 9.86], [8.07, 9.51, 9.61], [12.93, 7.07, 10.47], [0.33, 10.55, 2.61], [14.14, 9.37, 6.18], [11.4, 8.85, 9.06], [8.7, 12.34, 13.93], [7.13, 14.4, 8.88]], "Sb": [[3.09, 3.89, 13.39], [6.23, 0.19, 12.53], [6.63, 3.24, 4.32], [11.88, 4.76, 9.32], [8.57, 6.06, 0.02], [3.78, 10.73, 1.89], [6.32, 9.56, 12.95], [9.99, 2.13, 7.75], [0.12, 0.52, 12.54], [4.49, 13.91, 7.19], [0.45, 4.65, 2.15], [5.44, 5.39, 8.07], [9.77, 14.06, 3.05], [1.04, 8.08, 13.43], [2.17, 6.08, 6.65], [2.86, 12.66, 5.16], [3.65, 8.39, 5.74], [11.97, 4.55, 14.13]], "Se": [[13.17, 6.31, 1.33], [11.79, 5.92, 6.97], [10.66, 11.73, 2.13], [2.86, 7.93, 11.51], [2.0, 8.92, 2.93], [7.75, 12.83, 4.14], [10.63, 6.31, 12.74], [5.45, 13.3, 0.93], [2.64, 13.85, 13.17], [0.27, 7.23, 8.73], [0.37, 6.1, 4.7], [2.59, 10.27, 13.64], [9.21, 8.01, 7.87], [7.0, 8.48, 4.79], [4.85, 2.35, 0.05], [1.25, 1.54, 10.43], [3.58, 12.95, 9.48], [8.77, 9.76, 13.84], [11.98, 3.67, 4.09], [9.77, 3.94, 0.92], [10.27, 11.07, 5.7], [8.52, 1.0, 13.61], [13.4, 9.13, 11.76], [11.43, 14.42, 5.08], [7.76, 1.31, 6.83], [14.26, 3.2, 7.54], [13.0, 10.54, 8.11], [1.52, 12.55, 2.02], [0.23, 13.79, 7.41], [7.5, 12.44, 11.69], [7.59, 1.73, 2.38], [0.04, 5.43, 11.87], [10.18, 10.42, 10.37], [3.27, 1.75, 7.27], [13.67, 11.37, 4.57], [4.48, 0.68, 4.21], [4.46, 5.16, 5.66], [8.63, 4.74, 5.27], [14.43, 12.49, 10.87], [6.52, 1.91, 10.45], [4.85, 11.24, 4.34]], "Te": [[3.28, 4.32, 9.59], [4.86, 8.11, 8.32], [6.28, 5.33, 2.33], [2.71, 5.95, 0.9], [7.04, 7.36, 11.18], [6.53, 4.85, 12.65], [9.04, 4.53, 9.14], [12.07, 2.25, 11.72], [2.07, 10.41, 6.98], [5.68, 8.4, 1.02], [0.85, 2.52, 0.04], [11.29, 12.55, 12.89], [7.07, 11.29, 7.76], [9.88, 7.66, 2.39], [0.86, 1.28, 3.99], [13.2, 9.8, 0.73], [12.2, 1.24, 1.22], [9.85, 14.29, 9.52]]}}, "density": {"method": "The volume that VASP's r²SCAN+rVV10 gave after the learned potential's quench.", "known_error": "It was about 4% under the measured density in 32 chalcogenide glasses and films.", "g_per_cm3": 5.16}, "thermal_conductivity": {"method": "Calculated by the harmonic theory of Allen and Feldman, in r²SCAN+rVV10 without spin, by our plane-wave PAW DFT code. That relaxed the cell's atoms again at its volume, to 0.003 eV/Å, and found its force constants by perturbation theory, at 300 eV and Γ. They were interpolated to 4×4×4 wavevectors, with the long-ranged forces of the Born charges. A mode's diffusivity sums its couplings to the others by the heat flux, and we gave that sum's delta function a Gaussian's standard deviation of 0.34 meV, which is four spacings of the lower half of the modes. The modes have Bose–Einstein statistics, and the structure is frozen at every temperature. Anharmonicity, the long free paths of sound waves, any electrons' heat and a film's interfaces are left out.", "known_error": "It usually reads low, and it failed its check on changes. For about 35 chalcogenide glasses and films at room temperature, it gave a median of about 0.75 of the measured value, and 0.6 to 1.15 for eight in ten. Most bulk selenides read about 0.7, as did Ge₂Sb₂Te₅, the best-measured film, while one laboratory's films and two Te-rich glasses mostly read high. It followed the changes among bulk Ge–Ga–Se glasses, but among like tellurides it did worse than assuming none. Other temperatures are unchecked, and many such glasses soften or crystallise below 600 K.", "at_300_k_w_per_m_k": 0.162, "along_x_y_and_z_at_300_k_w_per_m_k": [0.149, 0.172, 0.164], "by_temperature_w_per_m_k": {"100 K": 0.147, "150 K": 0.155, "200 K": 0.159, "250 K": 0.161, "300 K": 0.162, "400 K": 0.163, "500 K": 0.163, "600 K": 0.163}}, "dielectric_response": {"method": "Perturbation theory in r²SCAN+rVV10 by our DFT code, on one shifted k-point, with the ions' part from the harmonic modes at Γ. One soft mode can dominate that part in a cell.", "known_error": "These weren't checked against measurements, and defect levels in a quenched cell's gap can inflate them. In 99 chalcogenide cells the electronic constant was a median 6% above that of a method in VASP, and the static one 9%. In this cell, the program warned that the k-points may be too few for this response.", "electronic_dielectric_constant": 12.7, "static_dielectric_constant": 29.5, "mean_born_charges_e": {"Ge": 2.6, "Sb": 3.21, "Se": -2.19, "Te": -1.56}}, "run_times": ["r²SCAN+rVV10 relaxation, perturbation theory with a field and Allen–Feldman sums in our DFT code (100 atoms): 1,081 s on 16 vCPUs (AMD EPYC)."]}